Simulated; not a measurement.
{"formula": "Cs3Cu2I5", "space_group": "Pnma", "property": "the gap and the moments in a hybrid functional", "method": {"name": "a hybrid functional, starting from the crystal as relaxed in r²SCAN+rVV10", "program": "dft", "settings": {"hybrid": "PBE0"}, "run_in": "PBE0", "as_run": ["The DFT code calculated the crystal as relaxed in r²SCAN+rVV10, with no atom moved, in PBE0, which has 25% exact exchange at every range, with the rest of exchange and correlation from PBE."], "in_general": "Bands and any moments are made self-consistent in the hybrid from the ground state's magnetic order, with atoms held and without spin–orbit coupling. The less a crystal screens, the more exact exchange it needs. In our tests against 125 nonmagnetic solids' measured gaps, HSE06 was mostly nearer where PBE0 gave under 5 eV, which averaged 0.5 too wide. PBE0 was nearer above. Beyond 6.5 eV both fell short. The DFT code gives the levels and the moments, and our own scripts find the band edges among them.", "caveats": ["Spin–orbit coupling, which is left out, may narrow this gap. In our tests on 207 iodides, pooled over methods from PBE and r²SCAN to hybrids and G₀W₀, it took 0.2 eV off the gap in the median, and up to 0.5."]}, "notes": ["The DFT code calculated the crystal as relaxed in r²SCAN+rVV10, with no atom moved, in PBE0, which has 25% exact exchange at every range, with the rest of exchange and correlation from PBE."], "structure": {"cell": {"a": 10.089, "b": 11.576, "c": 14.145}, "sites": [["Cs", "4c", 0.0887, 0.25, 0.0505], ["Cs", "8d", 0.0521, 0.5107, 0.3224], ["Cu", "4c", 0.2118, 0.25, 0.4548], ["Cu", "4c", 0.2409, 0.25, 0.6268], ["I", "4c", 0.1593, 0.25, 0.7938], ["I", "4c", 0.2957, 0.25, 0.2841], ["I", "4c", 0.4615, 0.25, 0.0116], ["I", "8d", 0.1938, 0.5589, 0.0497]], "relaxed_in": "r²SCAN+rVV10", "starting_structure": "a measured one from the Crystallography Open Database"}, "values": {"band_gap_by_PBE0_in_eV": 4.56}, "notes_on_the_results": {"notes": ["Band gap (PBE0): 4.56 eV, direct, at Γ. Spin–orbit coupling, which is left out, may narrow this gap. In our tests on 207 iodides, pooled over methods from PBE and r²SCAN to hybrids and G₀W₀, it took 0.2 eV off the gap in the median, and up to 0.5. r²SCAN+rVV10's own gap is 2.95 eV, and direct."]}, "run_times": {"this_calculation": ["PBE0 single point (40 atoms, 4 k-points): 48 s on 32 vCPUs (AMD EPYC)."]}}